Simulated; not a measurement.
{"step": "Ti(cyclo[CCHCHCHCHCH])(C6H6)* → Ti(C6H6)* + cyclo[CCHCHCHCHCH]*", "abbreviations": {"C6H6": "benzene, C6H6"}, "face": "C54-TiSi₂(111)", "about": "Part of a network of reactions for the thermal atomic layer deposition of TiSi2 on itself. The slab was cut from the crystal at rev-vdW-DF2's lattice (a = 4.805, b = 8.267, c = 8.541 Å), and is 6.9 Å thick, with its lowest 42% of atoms held and Si outermost. In rev-vdW-DF2 it had the lowest surface energy of 26 endings of 9 low-index faces that aren't polar, each in its smallest cell, at chemical potentials midway between those of the film's equilibria with its two neighbouring solids. In rev-vdW-DF2's tests of this slab with Cl, CO and an adatom, a finer k-mesh than the energies' moved an energy of adsorption by up to 0.01 eV (1.1%), a wider cell (where the site was the same) by 0.006 eV (0.5%), and more held layers by 0.04 eV (3.5%), where the percentages are of those energies' mean size. The film is taken to be this form of the crystal, though it may grow in another, or be amorphous.", "method": "Plane-wave PAW DFT in our DFT code. rev-vdW-DF2 made the structures and vibrations, from starts that learned potentials proposed, and r²SCAN+rVV10, optB88-vdW and RPBE are single points on those structures. optB88-vdW is close kin to rev-vdW-DF2, so their agreement shows little, and RPBE has no dispersion, so it binds large fragments too weakly. A star marks what is adsorbed. Each fragment is alone in its cell on a clean face, where a film that grows is crowded and rough. Energies are electronic, with no zero-point energy unless they say so. The slab is Ti32Si64, with its lowest 40 atoms held, in a cell of 1.82 nm² by 25 Å, with a dipole correction. Its k-mesh is 2×2 shifted for structures and 2×2 shifted for energies, which are extrapolated from a Gaussian smearing of 0.2 eV. Each energy had a search for lower electronic states. rev-vdW-DF2's also tested for a magnet, and the other methods have spin only where it found one. Wavenumbers are with the slab held still, so by the reduced mass the stretch of a bond to one of its atoms is too low, by up to about half where that atom is much the lighter. Reactants and products are each at their lowest found, and apart, from runs that aren't among those timed here. Atoms count as bonded within 1.22 times the sum of their covalent radii plus 0.1 Å, and hollows of different stacking aren't told apart.", "search": "The learned potential PET-MAD began 32 scans, and refined the lowest, which it also tried at 24 other places. Another learned potential climbed from 32 copies of the lowest tops. DFT tried 3 of the lowest paths, and a lower one may exist. Moves between sites and conformers are taken to be faster than the step. One calculator jumped between all these structures, which is the likely cause of any warning on its trajectory's energy.", "known_errors": ["Against 15 barriers of small molecules on Ru, Rh, Ir and NiAl, derived from measurements (three are those of functionals that match molecular beams, one of them RPBE), the mean absolute error was 0.41 eV (46% of the mean size) in rev-vdW-DF2, 0.50 (55%) in r²SCAN+rVV10, 0.35 (39%) in optB88-vdW and 0.16 (18%) in RPBE. On average rev-vdW-DF2 put the 7 from the gas 0.56 eV (77%) too low, the 5 splittings on the surface 0.29 eV (31%) too low and the 3 recombinations 0.28 eV (22%) too high. In rev-vdW-DF2, 29 differences between them of over 0.2 eV (0.87 on average) were 58% off, and 86% had the right sign. So rev-vdW-DF2 missed our pass mark (0.2 eV and 25%, with differences under 50% off and 85% right in sign). RPBE met it. Trends between faces are barely tested. No measured case had a halogen, a precursor or a large ligand, or was on Mo or a silicide.", "In all 26 whole reactions that were checked against tabulated enthalpies (of metal halides, carbonyls and RuO₄), all four methods put the way from the gaseous precursor to the film too far uphill, by a mean 1.6 to 1.9 eV a molecule (47% to 57% of the mean size). Their spread doesn't show this error, and how it's shared among the steps is unknown.", "A random 162 steps were searched again on PET-MAD alone, about three times as hard and from another seed. In rev-vdW-DF2 its top was over 0.1 eV lower (about 14% of a typical barrier) in 24, and that much higher in 11. Only 10 of the lower ones were converged saddles that lead to the products, and those were at most 0.5 eV lower.", "As a test of the program alone, VASP made r²SCAN+rVV10 single points on the same structures for 1099 steps of smaller fragments without spin. Its barriers differed from our DFT code's by a mean 0.004 eV (0.6% of their mean size), and by at most 0.03."], "outcome": "The top is a saddle that was converged on DFT's forces, with a negative curvature along its mode. DFT relaxations from its two sides gave the structures before and after it. Those could stop at 0.05 eV/Å, so either may be a shelf and no true minimum.", "top_above_the_reactants_eV": {"rev-vdW-DF2": 0.35, "r²SCAN+rVV10": 0.39, "optB88-vdW": 0.28, "RPBE": 0.17, "range": "0.22 eV, 74% of their mean size (0.11 eV without RPBE)"}, "reaction_energy_eV": {"rev-vdW-DF2": -0.99, "r²SCAN+rVV10": -1.03, "optB88-vdW": -0.93, "RPBE": -1.14, "range": "0.21 eV, 21% of their mean size (0.10 eV without RPBE)", "signs": "agree"}, "rates": {"about": "By transition-state theory, at kT/h over the highest in free energy of the top and the two sides, with no tunnelling, diffusion or count of equivalent paths. Where two fragments meet, a constant is per site, and is to be multiplied by both coverages. The adsorbate's atoms vibrate harmonically on a rigid slab, with imaginary modes and those under 50 cm⁻¹ raised to that, which understates the entropy of what is loosely bound.", "°C": [200, 300, 400], "forward": {"rev-vdW-DF2_zero_point_change_to_the_top_eV": 0.0, "rev-vdW-DF2_prefactor_over_the_top_at_300_°C_per_s": "3.3e+12", "log10_rate_constant_per_s": {"rev-vdW-DF2": [8.7, 9.4, 9.9], "r²SCAN+rVV10": [8.3, 9.0, 9.6], "optB88-vdW": [9.5, 10.0, 10.4], "RPBE": [10.7, 11.0, 11.2], "range": [2.4, 2.0, 1.6], "range_without_RPBE": [1.2, 1.0, 0.8]}}, "backward": {"rev-vdW-DF2_zero_point_change_to_the_top_eV": -0.02, "rev-vdW-DF2_prefactor_over_the_top_at_300_°C_per_s": "1.4e+12", "log10_rate_constant_per_s": {"rev-vdW-DF2": [-2.0, 0.5, 2.2], "r²SCAN+rVV10": [-2.8, -0.2, 1.6], "optB88-vdW": [-0.6, 1.6, 3.2], "RPBE": [-1.6, 0.8, 2.5], "range": [2.2, 1.8, 1.6], "range_without_RPBE": [2.2, 1.8, 1.6]}}}, "in_rev-vdW-DF2": {"apart": {"Ti(cyclo[CCHCHCHCHCH])(C6H6)*": "Ti to 3 Si and 1 Ti; C to 1 Si", "Ti(C6H6)*": "Ti to 4 Si and 1 Ti", "cyclo[CCHCHCHCHCH]*": "C to 1 Si and 1 Ti"}, "along_the_path": {"before": {"eV_against_the_top_on_the_structures_mesh": -0.05, "parting_Ti1–C14_Å": 2.41, "bonded": "Ti to 3 Si and 1 Ti; C to 1 Si"}, "top": {"eV_against_the_top_on_the_structures_mesh": 0.0, "parting_Ti1–C14_Å": 2.9, "bonded": "Ti to 3 Si and 1 Ti; C to 1 Si"}, "after": {"eV_against_the_top_on_the_structures_mesh": -1.21, "parting_Ti1–C14_Å": 4.95, "bonded": "Ti to 4 Si and 1 Ti; C to 1 Si"}}, "at_the_top": {"bonds_to_the_slab_Å": {"Ti1–Si(s)": [2.62, 2.75, 2.75], "Ti1–Ti(s)": [2.68], "C14–Si(s)": [1.93]}, "own_bonds_Å": {"Ti1–C2": 2.35, "Ti1–C4": 2.38, "C2–C4": 1.42, "Ti1–C6": 2.39, "C4–C6": 1.4, "Ti1–C8": 2.37, "C6–C8": 1.42, "Ti1–C10": 2.41, "C8–C10": 1.41, "Ti1–C12": 2.41, "C2–C12": 1.42, "C10–C12": 1.41, "C14–C15": 1.42, "C15–C17": 1.39, "C17–C19": 1.4, "C19–C21": 1.39, "C14–C23": 1.41, "C21–C23": 1.4}, "bader_charge_e": 0.15, "bader_charges_e": {"Ti1": 1.23, "C2": -0.14, "C4": -0.11, "C6": -0.11, "C8": -0.13, "C10": -0.1, "C12": -0.12, "C14": -0.7, "C15": -0.03, "C17": -0.03, "C19": -0.03, "C21": -0.02, "C23": -0.05}, "work_function_eV": {"clean": 4.68, "with_it": 3.89}, "d_band_centre_of_the_bonded_atoms_when_clean_eV": 1.13, "largest_move_of_a_slab_atom_Å": 0.56, "wavenumbers_cm-1": "7 45 57 60 73 126 129 141 148 162 200 228 280 293 312 365 394 402 445 578 594 606 627 641 687 714 727 814 825 829 871 895 911 942 946 963 969 982 989 999 1010 1014 1040 1062 1122 1126 1134 1147 1170 1283 1315 1323 1358 1405 1422 1432 1452 1458 1485 1539 1554 3038 3042 3071 3072 3079 3081 3094 3104 3110 3117 3128", "structure_Å": "Ti1 0.00 0.00 1.41; C2 -1.58 1.39 2.46; H3 -2.52 1.73 2.01; C4 -1.55 0.18 3.21; H5 -2.46 -0.41 3.36; C6 -0.33 -0.24 3.76; H7 -0.28 -1.19 4.30; C8 0.86 0.51 3.56; H9 1.81 0.14 3.96; C10 0.81 1.73 2.87; H11 1.71 2.33 2.73; C12 -0.42 2.18 2.35; H13 -0.47 3.14 1.83; C14 0.64 -2.81 1.80; C15 -0.48 -3.35 2.48; H16 -1.39 -3.58 1.91; C17 -0.42 -3.67 3.83; H18 -1.28 -4.13 4.32; C19 0.75 -3.42 4.56; H20 0.81 -3.70 5.61; C21 1.85 -2.83 3.93; H22 2.76 -2.64 4.50; C23 1.79 -2.52 2.57; H24 2.68 -2.12 2.07; Ti(s) 0.09 -0.69 -1.17; Si(s) 0.48 1.80 -0.61; Si(s) 2.30 0.22 0.18; Si(s) -2.10 -1.19 0.09; Si(s) 0.72 -2.94 -0.12"}}, "notes": ["Whatever has over nine atoms other than H is in a wider cell than the rest. Each energy is taken against its own cell's clean slab."], "doubts": ["Some of these results are doubtful; see the notes after them."], "notes_on_the_results": {"doubts": ["On a rigid slab the saddle has no imaginary mode, so its lowest one is left out of the rates."]}, "run_times": ["a search for a fragment's poses with the learned potential PET-MAD (120 atoms): 1,066 s on 16 vCPUs (Intel Xeon).", "a search for a step's saddles with the learned potential PET-MAD (120 atoms): 1,500 s on 16 vCPUs (AMD EPYC).", "rev-vdW-DF2 search for a saddle and its ends in our DFT code, with the learned potential PET-MAD choosing the steps, 2 runs (120 atoms): 861 to 1,605 s each on 16 vCPUs (AMD EPYC).", "rev-vdW-DF2 relaxation of a slab in our DFT code (96 atoms): 48 s on 16 vCPUs (AMD EPYC).", "rev-vdW-DF2 single point on a slab in our DFT code, with a search for lower electronic states, 3 runs (96 to 120 atoms): 31 to 365 s each on 16 vCPUs (AMD EPYC).", "r²SCAN+rVV10 single point on a slab in our DFT code, with a search for lower electronic states, 2 runs (96 to 120 atoms): 117 to 143 s each on 16 vCPUs (AMD EPYC).", "optB88-vdW single point on a slab in our DFT code, with a search for lower electronic states, 2 runs (96 to 120 atoms): 30 to 61 s each on 16 vCPUs (AMD EPYC).", "RPBE single point on a slab in our DFT code, with a search for lower electronic states, 2 runs (96 to 120 atoms): 22 to 63 s each on 16 vCPUs (AMD EPYC).", "searches for saddles and their ends with a learned potential, and not DFT (120 atoms): 29 s on one shared H100.", "rev-vdW-DF2 force constants of an adsorbate by finite differences in our DFT code, 4 runs (120 atoms): 640 to 789 s each on 16 vCPUs (AMD EPYC)."]}